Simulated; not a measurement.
{"formula": "La4AlSnO", "space_group": "Cmcm", "property": "Mössbauer parameters", "of": {"nucleus": "119Sn"}, "method": {"name": "r²SCAN", "program": "dft", "known_error": "In our tests its isomer shifts missed 27 measured ones by 0.12 mm/s on average, and its splittings were typically a quarter off, and too large for tin(II)."}, "notes": ["The parameters are for atoms at rest. Velocities are for the γ ray of 23.87 keV. The splitting has the sign of eQVzz, for the excited level's tabulated quadrupole moment Q of −132 mb (Stone, IAEA, INDC(NDS)-0833, 2021).", "The hyperfine field rests on the calculated magnetic order, leaves out its orbital and dipolar parts, and isn't given as a value. At Sb in Pd₂MnSb it was 15% too large (Phys. Rev. C 13, OSTI 7362589).", "The isomer shift is against CaSnO₃ or SnO₂, from the density at the nucleus by a straight line that is fitted to the measured shifts of 27 sites. How well it ranks similar crystals hasn't been tested.", "Spin–orbit coupling is left out, which can move the gradients at and beside Sn. In our tests it moved some heavy elements' by next to nothing, and Bi's in Bi₂Se₃ by over half.", "The gradients are those of the magnetic state, whose order, uneven filling of the orbitals or slight distortion can give a site a gradient or an asymmetry that the structure's symmetry forbids."], "caution": "The crystal's structure or ground state is in some doubt; see the notes after the results.", "values": {"sites": {"Sn": {"isomer_shift_mm_per_s": 1.84, "quadrupole_splitting_mm_per_s": 0.52, "Vzz_1e21_V_per_m2": -5.69, "asymmetry": 0.8, "Vzz_axis": "along b (towards a neighbouring La)", "contact_hyperfine_field_T": null}}}, "structure": {"cell": {"a": 6.862, "b": 17.553, "c": 6.857}, "sites": [["La", "4c", 0, 0.0624, 0.25], ["La", "4c", 0, 0.4213, 0.25], ["La", "8d", 0.25, 0.25, 0], ["Al", "4c", 0, 0.8824, 0.25], ["Sn", "4c", 0, 0.6111, 0.25], ["O", "4c", 0, 0.2723, 0.25]], "relaxed_in": "r²SCAN", "starting_structure": "a calculated one from the Alexandria database"}, "ground_state": {"method": "r²SCAN", "program": "dft", "energy_above_hull_meV_per_atom": 83, "magnetic_order": "ferromagnetic", "kind_of_order_is_decided_in_this_method": false}, "notes_on_the_results": {"notes": ["At Sn the calculation gives a contact hyperfine field of −1.3 T, counted as positive along the crystal's net spin moment.", "By Löwdin's projections, Sn's valence shell holds 1.40 s and 3.25 p electrons, of which the p orbital along the axis of Vzz holds 1.10 electrons, and the two across it 1.07 each on average. These counts move charge from anions to cations, so they compare only between sites with like neighbours, and to about 0.03 electron. In our tests an imbalance of under 0.2 electron followed the gradient poorly. In a few test crystals an s electron was worth about +3.6 mm/s of shift, and a p electron −0.4.", "The remaining notes are on the crystal's structure and ground state.", "The magnetic order is undecided, since a rougher run with opposed spins, which are slight within the atomic spheres, ended near or below parallel spins and wasn't followed up. DFT often gives a metal weak moments that the real one lacks, so this one's may not be real."]}, "run_times": {"this_property": ["r²SCAN single point with electric field gradients, 2 runs (14 atoms, spin-polarised): 84 s (200 k-points) and 1.9 min (480 k-points) on 16 vCPUs (Intel Xeon).", "r²SCAN single point (14 atoms, 200 k-points, spin-polarised): 96 s on 16 vCPUs (Intel Xeon).", "Together these used 78 vCPU-minutes."]}}